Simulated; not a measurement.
{"formula": "YMgZn3", "space_group": "Cmcm", "property": "relaxed structure and formation energy", "method": {"name": "r²SCAN", "program": "dft", "known_error": "On alloys and other crystals with few anions or none in our tests, it missed measured formation enthalpies by 0.05 eV per atom and volumes by 1.5% on average. Its competing phases and elements may have used any of our builds. Put on one zero, their energies agreed within 0.13 meV per atom in nine of ten, but about one magnetic run in fifty ended in another state."}, "notes": ["A learned potential took the relaxation's first steps, and DFT finished it. No distortion of lower symmetry was looked for, except any that an order of spins or orbitals brings, so the crystal may be unstable against one.", "The hull is built from a list of measured and predicted phases of these elements, in the same method. Most of those were relaxed by a learned potential and then loosely by DFT, which in a few left the potential's cell as it was.", "In our tests the cohesive energies of 22 transition metals missed by 0.4 eV per atom on average, and a compound carries its elements' errors in proportion.", "The states at the Fermi level are averaged over about 0.1 eV.", "A label such as Zn1 counts that element's sites, in the structure's order.", "The formation energy is relative to hcp Y (ferromagnetic in r²SCAN, unlike the real metal; the moments lower that metal by about 40 meV per Y atom), hcp Mg and hcp Zn.", "Our list of phases has no other structure of this formula, so none was compared."], "values": {"formation_energy_eV_per_atom": -0.297, "energy_above_hull_meV_per_atom": 44, "cohesive_energy_eV_per_atom": 2.35, "band_gap_eV": 0.0, "states_at_fermi_level_per_eV_per_atom": 0.46, "unenhanced_sommerfeld_coefficient_mJ_per_K2_per_mol_of_atoms": 1.09, "density_g_per_cm3": 5.32, "volume_Å3_per_atom": 19.32, "magnetic_order": "none", "dimensions_of_bonding": 3, "is_polar": false, "nearest_neighbours_Å": {"Zn–Zn": 2.53, "Mg–Zn": 2.81, "Y–Zn": 3.06}, "neighbours": {"Y": "12 Zn (4 at 3.06, 2 at 3.07 and 6 at 3.09 Å) and 2 Y at 3.47 Å", "Mg": "7 Zn (1 at 2.81, 2 at 2.82 and 4 at 2.95 Å) and 6 Mg (4 at 3.37 and 2 at 3.47 Å)", "Zn1": "3 Zn at 2.55 Å, 2 Mg at 2.82 Å and 4 Y at 3.06 Å", "Zn2": "3 Zn (2 at 2.53 and 1 at 2.55 Å) and 6 Y at 3.09 Å", "Zn3": "2 Zn at 2.55 Å (119° apart), 5 Mg (1 at 2.81 and 4 at 2.95 Å) and 2 Y at 3.07 Å"}, "lowest_mixture_of_other_formulas": [{"formula": "YMgZn2", "space_group": "Fm-3m", "share_of_atoms": 0.533, "formation_energy_eV_per_atom": -0.361, "structure_is_from": "the Materials Project"}, {"formula": "YMgZn5", "space_group": "Pnma", "share_of_atoms": 0.467, "formation_energy_eV_per_atom": -0.318, "structure_is_by_analogy": true}], "energy_above_that_mixture_meV_per_atom": 44}, "structure": {"cell": {"a": 3.47, "b": 25.329, "c": 4.395}, "sites": [["Y", "4c", 0, 0.076, 0.25], ["Mg", "4c", 0, 0.7869, 0.25], ["Zn", "4c", 0, 0.3748, 0.25], ["Zn", "4c", 0, 0.4753, 0.25], ["Zn", "4c", 0, 0.6761, 0.25]], "relaxed_in": "r²SCAN", "before_relaxation": {"source": "a calculated one from the Alexandria database", "space_group": "Cmcm", "cell": {"a": 3.487, "b": 25.631, "c": 4.436}, "sites": [["Y", "4c", 0, 0.0755, 0.25], ["Mg", "4c", 0, 0.7864, 0.25], ["Zn", "4c", 0, 0.3749, 0.25], ["Zn", "4c", 0, 0.4755, 0.25], ["Zn", "4c", 0, 0.6765, 0.25]]}}, "notes_on_the_results": {"notes": ["No lower state came from starting with parallel or opposed spins."]}, "run_times": {"relaxation_and_ground_state": ["The learned potential PET-MAD, first guess at the structure, which DFT may not use (10 atoms): 11 s on 4 vCPUs (AMD EPYC).", "r²SCAN single point, 8 runs (10 atoms): from 13 s (240 k-points, light settings) to 37 s (160 k-points, spin-polarised, light settings) on 4 vCPUs (AMD EPYC), summing to 3.4 min.", "r²SCAN single point, 4 runs (20 atoms, spin-polarised, light settings): from 11 s (80 k-points) to 20 s (120 k-points) on 16 vCPUs (AMD EPYC), summing to 54 s.", "r²SCAN relaxation (10 atoms, 336 k-points, 5 steps): 12 s on 16 vCPUs (AMD EPYC).", "r²SCAN single point with band energies (10 atoms, 405 k-points, bands at 239 k-points): 14 s on 16 vCPUs (AMD EPYC).", "Together these used 36 vCPU-minutes."]}}